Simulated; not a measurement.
{"formula": "LaRhBr", "space_group": "R-3m", "property": "relaxed structure and formation energy", "method": {"name": "r²SCAN+rVV10", "program": "dft", "known_error": "On layered crystals in our tests, it missed measured formation enthalpies by 0.08 eV per atom and volumes by 1.9% on average. Its competing phases and elements may have used any of our builds. Put on one zero, their energies agreed within 0.13 meV per atom in nine of ten, but about one magnetic run in fifty ended in another state."}, "notes": ["A learned potential took the relaxation's first steps, and DFT finished it. No distortion of lower symmetry was looked for, except any that an order of spins or orbitals brings, so the crystal may be unstable against one.", "The hull is built from a list of measured and predicted phases of these elements, in the same method. Most of those were relaxed by a learned potential and then loosely by DFT, which in a few left the potential's cell as it was.", "In our tests the cohesive energies of 22 transition metals missed by 0.4 eV per atom on average, and a compound carries its elements' errors in proportion.", "The formation energy is relative to double hcp La, fcc Rh and solid Br₂.", "Our list of phases has no other structure of this formula, so none was compared."], "caution": "Some of these results are doubtful; see the notes after them.", "values": {"formation_energy_eV_per_atom": -1.406, "energy_above_hull_meV_per_atom": 32, "cohesive_energy_eV_per_atom": 5.25, "band_gap_eV": 0.0, "states_at_fermi_level_per_eV_per_atom": 0.04, "unenhanced_sommerfeld_coefficient_mJ_per_K2_per_mol_of_atoms": 0.09, "density_g_per_cm3": 6.26, "volume_Å3_per_atom": 28.43, "magnetic_order": "none", "dimensions_of_bonding": 2, "is_polar": false, "nearest_neighbours_Å": {"Rh–Rh": 2.5, "La–Rh": 3.1, "La–Br": 3.12}, "neighbours": {"La": "6 Rh (3 at 3.10 and 3 at 3.17 Å), 3 Br at 3.12 Å and 1 La at 3.78 Å", "Rh": "3 Rh at 2.50 Å and 6 La (3 at 3.10 and 3 at 3.17 Å)", "Br": "3 La at 3.12 Å [BrLa₃ trigonal pyramid]"}, "lowest_mixture_of_other_formulas": [{"formula": "LaBr3", "space_group": "P6_3/m", "share_of_atoms": 0.444, "formation_energy_eV_per_atom": -2.301, "structure_is_from": "the Materials Project"}, {"formula": "LaRh2", "space_group": "Fd-3m", "share_of_atoms": 0.333, "formation_energy_eV_per_atom": -0.729, "structure_is_from": "the Materials Project"}, {"formula": "LaRh", "space_group": "P6_3/mmc", "share_of_atoms": 0.222, "formation_energy_eV_per_atom": -0.777, "structure_is_from": "Alexandria"}], "energy_above_that_mixture_meV_per_atom": 32}, "structure": {"cell": {"a": 4.335, "c": 31.447}, "sites": [["La", "6c", 0, 0, 0.0601], ["Rh", "6c", 0, 0, 0.335], ["Br", "6c", 0, 0, 0.2141]], "relaxed_in": "r²SCAN+rVV10", "before_relaxation": {"source": "a calculated one from the Alexandria database", "space_group": "R-3m", "cell": {"a": 4.382, "c": 32.848}, "sites": [["La", "6c", 0, 0, 0.0578], ["Rh", "6c", 0, 0, 0.3346], ["Br", "6c", 0, 0, 0.2189]]}}, "notes_on_the_results": {"notes": ["The states at the Fermi level are averaged over about 0.1 eV. Its bands overlap so little that this average may be what gives it most of them, so they and the Sommerfeld coefficient are only rough.", "Through its 3 Br, La shares corners with 6 La (La–Br–La 88°). That count leaves out Rh.", "The strongest bonds, judged by their lengths, form layers, and the shortest contact between those is Br–Br at 3.89 Å.", "The relaxed crystal is itself among the listed phases, one from Alexandria.", "No lower state came from starting with parallel or opposed spins.", "Any gap is under 0.05 eV, as the valence and conduction bands touch or nearly do. They are at most 0.02 eV apart.", "Its bands, in r²SCAN+rVV10, touch or overlap only slightly, and that functional can close a real gap."]}, "run_times": {"relaxation_and_ground_state": ["The learned potential PET-MAD, first guess at the structure, which DFT may not use (6 atoms): 18 s on 4 vCPUs (AMD EPYC).", "r²SCAN+rVV10 single point, 6 runs (6 atoms): from 6 s (256 k-points, light settings) to 14 s (242 k-points, spin-polarised, light settings) on 4 vCPUs (Intel Xeon), summing to 64 s.", "r²SCAN+rVV10 single point, 3 runs (12 atoms, spin-polarised, light settings): from 8 s (121 k-points) to 24 s (128 k-points) on 16 vCPUs (Intel Xeon), summing to 43 s.", "r²SCAN+rVV10 relaxation, 2 runs (6 atoms): 9 s (338 k-points, 7 steps) and 14 s (675 k-points, 5 steps) on 16 vCPUs (Intel Xeon).", "r²SCAN+rVV10 single point with band energies, 3 runs (6 atoms, 144 k-points): from 10 s (bands at 7 k-points) to 16 s (bands at 90 k-points) on 4 vCPUs (Intel Xeon), summing to 38 s.", "r²SCAN+rVV10 single point with band energies (6 atoms, 144 k-points, bands at 527 k-points): 18 s on 16 vCPUs (Intel Xeon).", "Together these used 30 vCPU-minutes."]}}